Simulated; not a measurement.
{"material": "amorphous SiO₂/largely crystalline HfO₂ with an oxide layer of 75% Sc and 25% Gd", "family": "dipole layers between amorphous silica and largely crystalline hafnia", "design": {"dopant": "Sc", "codopant": "Gd", "share": 25}, "added_cations_1e14_per_cm2": {"Gd": 1.81, "Sc": 5.44}, "method": "Learned potentials made this structure. NEP89 quenched the two films, and PET-MAD relaxed them, and then, with every mass set to 25 u, melted the middle of the stack at 5000 K, held it at 3200 K for 4.5 ps, cooled it to 1400 K in 9 ps and then to 100 K, and relaxed it. r²SCAN in VASP at 420 eV (PAW, Γ point, dipole correction) then relaxed it for up to 12 steps, towards 0.12 eV/Å. Atoms tagged 0 stayed where the potentials put them, and those tagged 2 moved as one body. A threshold shift is the vacuum step of a blank, which is the same stack with a layer of HfO₂, less this stack's. The learned potential is poor for open 4f shells, so it melted Y in place of Gd, and only the DFT relaxation tells the two apart. There Gd is trivalent, with its 4f electrons held in the core, so their levels are left out of the gap. Our DFT code has no PAW file of Eu, Gd or Yb with 4f in the core, so VASP calculated these cells. The undoped ones are our DFT code's.", "check_against_measurements": "This method missed its check: for six elements, differences between mean shifts were 0.32 V off, where 0.25 was allowed and predicting no change gives 0.44. That supports a large change's direction, and not its size. The other quantities are unchecked. Measured with Gd alone, in other stacks: about −0.35 V from a cap of unknown dose, though +0.11 V without the gate's silicon overlayer (Caraveo-Frescas et al., Applied Physics Letters, 2012). Measured with Sc alone, in other stacks: −0.05 V for a whole film of its oxide, with fixed charge taken out (Adachi et al., ECS Transactions 11(4), 157, 2007).", "limits": "There is no silicon channel, gate metal or fixed charge, and the layer was put at the interface by hand. The potentials have no explicit long-range electrostatics. PET-MAD's energies favour large dipoles more than r²SCAN's do, so it probably exaggerates differences between layers. The slab's free faces can set its gap. The melt's height is fixed by an assumed volume for each oxide, which the added thickness mostly repeats.", "note": "This is one small glass. Its step scatters from glass to glass by 0.6 to 1.2 V, depending on the layer, so only the mean of many is a prediction. A state's shares are of its weight inside VASP's PAW spheres, and another division would give other shares.", "zero_of_the_shifts": "The blank only adds HfO₂ to HfO₂, which should shift nothing, yet its vacuum step lies 0.26 ± 0.05 V from that of the stack with no layer, for an unknown cause. So the zero of these shifts is unsure by about that much, and those from the blank were mostly more negative than the measured ones.", "threshold_shift_of_all_cells_V": {"mean": -0.302, "standard_error": 0.073, "cells": 128, "mean_from_the_stack_with_no_layer": -0.037}, "r2SCAN": {"vacuum_step_hafnia_less_silica_eV": -2.53, "slab_gap_eV": 2.796, "highest_filled_state_shares": {"O": 0.99, "Si": 0.01, "Hf": 0.0, "Sc": 0.0, "Gd": 0.0}, "lowest_empty_state_shares": {"O": 0.18, "Si": 0.0, "Hf": 0.72, "Sc": 0.0, "Gd": 0.1}, "threshold_shift_V": 1.069, "largest_force_left_eV_per_angstrom": 0.259, "dopants": {"Gd": {"effective_coordination_number": 5.68, "oxygen_bond_angstrom": 2.336, "share_of_its_oxygens_on_Si": 0.17, "share_of_its_oxygens_on_Hf": 0.92}, "Sc": {"effective_coordination_number": 5.01, "oxygen_bond_angstrom": 2.088, "share_of_its_oxygens_on_Si": 0.5, "share_of_its_oxygens_on_Hf": 0.6}}, "Si_O_Si_bridges": 42, "oxygens_on_one_Si": 13, "O_O_bonds": 0}, "structure_from_the_learned_potentials": {"cell_angstrom": [10.5, 10.5, 29.0], "elements": "O Si O O O O O O O O O O O Si Si Si O O Si Si O O O O Si Si O Si Si O Si O Si O O O O Si O Si Si O O O Si O O O O O Si O O O O O O O Si O Si O Si O O Si Si Si Si O O O Hf O O Hf Hf O O O O O O O O O O O O Hf O O O Hf O Hf O O O O O O Hf O Hf O O Hf Hf Hf O O Hf O O O Hf Hf O O O O Hf O Hf Hf O Hf O Hf O Hf O O Hf Hf O O O Hf O O O Hf O O Sc Gd Sc O Sc O O O O Sc O Sc O O O Gd O Sc", "tags": "01100111000100001100110111110001100100111000001010010110000111100011001111121122222111212221111211212221112211212222112211212122112221122211121211111111111111111111", "positions_angstrom": [[9.02, 7.674, 6.125], [7.573, 5.914, 14.308], [3.696, 7.487, 10.308], [6.569, 7.898, 8.735], [5.704, 0.952, 7.776], [4.747, 9.855, 10.679], [0.535, 3.574, 14.759], [2.617, 1.908, 9.422], [7.184, 9.766, 6.187], [5.627, 4.313, 5.559], [6.888, 3.154, 7.443], [1.304, 3.14, 11.242], [9.786, 10.264, 6.084], [10.114, 6.482, 6.463], [3.222, 9.884, 6.405], [6.782, 3.162, 5.815], [9.113, 5.424, 14.558], [3.083, 9.878, 15.558], [4.653, 4.762, 6.824], [9.652, 3.538, 6.099], [5.787, 5.936, 10.463], [0.034, 4.992, 12.527], [3.261, 10.345, 7.957], [5.862, 2.748, 9.795], [5.752, 5.446, 11.988], [2.549, 6.358, 9.858], [2.153, 9.828, 10.232], [0.133, 5.035, 14.123], [9.175, 4.836, 8.721], [6.327, 1.685, 5.325], [5.993, 0.391, 6.252], [6.963, 0.083, 9.775], [3.419, 8.996, 10.877], [0.166, 2.249, 5.958], [3.303, 5.57, 6.4], [3.644, 7.348, 14.52], [5.41, 5.811, 7.79], [2.508, 6.942, 6.817], [6.175, 1.274, 11.969], [5.494, 2.623, 11.343], [7.536, 9.093, 9.371], [2.224, 7.022, 8.409], [3.272, 8.268, 6.324], [9.987, 6.098, 8.055], [8.67, 9.215, 6.615], [1.891, 0.118, 5.784], [7.448, 8.724, 11.001], [4.352, 3.371, 7.661], [6.627, 4.918, 15.215], [10.084, 5.055, 5.653], [0.534, 0.724, 6.487], [9.652, 4.226, 10.178], [1.067, 7.062, 6.105], [3.887, 2.82, 11.448], [6.147, 3.854, 12.168], [8.748, 9.251, 8.237], [8.274, 3.358, 5.243], [9.363, 3.619, 7.682], [5.638, 2.512, 8.25], [1.55, 6.522, 11.091], [6.289, 10.032, 11.253], [6.005, 9.602, 12.88], [10.328, 3.707, 11.561], [4.597, 10.316, 5.685], [0.81, 0.624, 8.117], [6.348, 6.304, 8.99], [2.682, 3.196, 10.409], [1.513, 9.974, 15.94], [2.168, 0.381, 9.006], [7.698, 5.417, 8.985], [3.1, 8.779, 12.472], [2.893, 4.715, 9.755], [2.834, 6.407, 15.982], [4.806, 6.639, 16.754], [1.309, 6.105, 14.501], [2.006, 0.879, 23.324], [1.975, 9.932, 19.579], [2.383, 7.2, 17.817], [3.755, 7.277, 23.756], [3.755, 10.084, 23.696], [7.254, 10.086, 23.704], [7.256, 2.028, 23.754], [3.755, 4.835, 23.701], [6.274, 1.284, 18.485], [7.175, 3.882, 20.096], [3.707, 6.002, 19.697], [8.995, 4.882, 21.748], [8.126, 7.667, 17.568], [9.004, 7.603, 21.94], [9.004, 0.881, 23.326], [5.504, 10.13, 21.742], [0.934, 1.158, 19.636], [4.024, 2.036, 14.908], [5.492, 10.39, 19.608], [8.956, 2.446, 18.881], [2.005, 6.129, 23.328], [6.133, 6.506, 18.951], [7.169, 9.029, 20.043], [8.994, 10.13, 21.742], [5.818, 9.987, 15.341], [7.253, 4.837, 23.71], [5.504, 4.881, 21.747], [5.506, 0.88, 23.328], [4.948, 9.436, 17.962], [5.35, 4.728, 19.626], [3.656, 8.766, 20.101], [3.755, 2.025, 23.754], [0.256, 3.466, 22.228], [9.83, 1.848, 14.443], [2.489, 2.427, 19.047], [2.003, 4.877, 21.746], [9.728, 6.438, 19.397], [3.757, 8.715, 22.225], [2.006, 2.351, 21.937], [5.505, 7.602, 21.943], [2.002, 10.126, 21.741], [4.351, 7.518, 18.523], [9.092, 4.526, 19.547], [0.253, 10.085, 23.694], [0.256, 7.277, 23.754], [8.237, 4.712, 17.672], [0.514, 4.051, 19.967], [0.256, 8.714, 22.224], [3.569, 0.777, 19.646], [7.255, 3.471, 22.231], [8.916, 8.411, 19.223], [7.257, 7.279, 23.757], [3.756, 3.466, 22.228], [1.494, 10.274, 17.571], [7.384, 2.729, 17.547], [0.257, 2.026, 23.753], [9.004, 6.132, 23.331], [5.508, 2.353, 21.942], [7.47, 7.259, 15.217], [6.869, 6.131, 17.032], [5.506, 6.13, 23.332], [9.005, 2.354, 21.94], [0.254, 4.836, 23.699], [9.254, 9.969, 17.921], [10.233, 1.32, 17.922], [3.803, 3.492, 20.098], [2.005, 7.6, 21.939], [3.189, 4.489, 15.874], [7.255, 8.72, 22.228], [0.436, 8.642, 20.043], [0.392, 8.887, 15.58], [5.05, 3.619, 15.659], [1.492, 6.184, 19.883], [4.759, 0.665, 16.546], [3.589, 2.178, 17.392], [6.6, 0.71, 14.019], [9.046, 2.075, 16.319], [5.749, 4.112, 17.644], [1.13, 2.733, 17.511], [0.965, 0.932, 15.256], [2.631, 6.737, 12.749], [8.539, 0.292, 14.33], [4.399, 9.087, 14.097], [4.279, 5.678, 12.579], [6.995, 6.123, 12.837], [9.604, 2.595, 12.56], [8.718, 9.018, 15.859], [6.397, 2.063, 15.866], [2.28, 2.665, 15.79]]}, "structure_after_r2SCAN": {"cell_angstrom": [10.5, 10.5, 29.0], "elements": "O Si O O O O O O O O O O O Si Si Si O O Si Si O O O O Si Si O Si Si O Si O Si O O O O Si O Si Si O O O Si O O O O O Si O O O O O O O Si O Si O Si O O Si Si Si Si O O O Hf O O Hf Hf O O O O O O O O O O O O Hf O O O Hf O Hf O O O O O O Hf O Hf O O Hf Hf Hf O O Hf O O O Hf Hf O O O O Hf O Hf Hf O Hf O Hf O Hf O O Hf Hf O O O Hf O O O Hf O O Sc Gd Sc O Sc O O O O Sc O Sc O O O Gd O Sc", "tags": "01100111000100001100110111110001100100111000001010010110000111100011001111121122222111212221111211212221112211212222112211212122112221122211121211111111111111111111", "positions_angstrom": [[9.02, 7.674, 6.125], [7.518, 6.186, 14.316], [3.698, 7.512, 10.331], [6.569, 7.898, 8.735], [5.704, 0.952, 7.776], [4.778, 9.905, 10.667], [0.442, 3.872, 14.781], [2.573, 1.91, 9.48], [7.184, 9.766, 6.187], [5.627, 4.313, 5.559], [6.888, 3.154, 7.443], [1.293, 3.228, 11.326], [9.786, 10.264, 6.084], [10.114, 6.482, 6.463], [3.222, 9.884, 6.405], [6.782, 3.162, 5.815], [9.072, 5.753, 14.553], [3.02, 10.187, 15.505], [4.653, 4.762, 6.824], [9.652, 3.538, 6.099], [5.763, 5.944, 10.459], [-0.03, 5.167, 12.512], [3.261, 10.345, 7.957], [5.841, 2.813, 9.785], [5.74, 5.518, 12.001], [2.546, 6.38, 9.865], [2.16, 9.829, 10.225], [0.068, 5.316, 14.095], [9.175, 4.836, 8.721], [6.327, 1.685, 5.325], [5.993, 0.391, 6.252], [7.0, 0.122, 9.758], [3.451, 9.043, 10.851], [0.166, 2.249, 5.958], [3.303, 5.57, 6.4], [3.623, 7.562, 14.509], [5.41, 5.811, 7.79], [2.508, 6.942, 6.817], [6.187, 1.364, 11.918], [5.482, 2.709, 11.329], [7.531, 9.108, 9.364], [2.224, 7.022, 8.409], [3.272, 8.268, 6.324], [9.987, 6.098, 8.055], [8.67, 9.215, 6.615], [1.891, 0.118, 5.784], [7.432, 8.761, 11.004], [4.352, 3.371, 7.661], [6.572, 5.232, 15.268], [10.084, 5.055, 5.653], [0.534, 0.724, 6.487], [9.675, 4.271, 10.173], [1.067, 7.062, 6.105], [3.875, 2.855, 11.467], [6.128, 3.922, 12.19], [8.748, 9.251, 8.237], [8.274, 3.358, 5.243], [9.363, 3.619, 7.682], [5.638, 2.512, 8.25], [1.553, 6.575, 11.101], [6.32, 10.099, 11.242], [6.047, 9.76, 12.903], [10.317, 3.838, 11.588], [4.597, 10.316, 5.685], [0.81, 0.624, 8.117], [6.348, 6.304, 8.99], [2.65, 3.222, 10.443], [1.472, 10.29, 15.972], [2.168, 0.381, 9.006], [7.698, 5.417, 8.985], [3.146, 8.896, 12.451], [2.877, 4.735, 9.783], [2.722, 6.772, 15.99], [4.694, 7.039, 16.766], [1.252, 6.376, 14.471], [1.882, 1.353, 23.314], [1.875, 10.344, 19.587], [2.287, 7.596, 17.814], [3.631, 7.752, 23.746], [3.631, 10.559, 23.687], [7.13, 10.561, 23.695], [7.133, 2.502, 23.745], [3.632, 5.31, 23.692], [6.226, 1.72, 18.534], [7.062, 4.34, 20.121], [3.623, 6.433, 19.706], [8.872, 5.356, 21.738], [7.965, 8.086, 17.579], [8.88, 8.078, 21.931], [8.881, 1.356, 23.317], [5.38, 10.604, 21.733], [0.85, 1.571, 19.617], [3.891, 2.406, 14.908], [5.415, 10.829, 19.596], [8.853, 2.892, 18.862], [1.882, 6.604, 23.319], [6.017, 6.923, 18.94], [7.058, 9.48, 20.044], [8.871, 10.605, 21.733], [5.722, 10.321, 15.316], [7.13, 5.312, 23.7], [5.381, 5.356, 21.738], [5.383, 1.355, 23.318], [4.836, 9.864, 17.981], [5.243, 5.164, 19.619], [3.518, 9.164, 20.104], [3.631, 2.5, 23.745], [0.132, 3.941, 22.219], [9.759, 2.149, 14.484], [2.442, 2.8, 19.035], [1.879, 5.352, 21.736], [9.563, 6.884, 19.382], [3.634, 9.19, 22.216], [1.882, 2.826, 21.927], [5.382, 8.077, 21.933], [1.879, 10.601, 21.732], [4.244, 7.931, 18.519], [8.955, 4.971, 19.547], [0.129, 10.56, 23.684], [0.132, 7.752, 23.745], [8.113, 5.134, 17.676], [0.346, 4.512, 20.006], [0.132, 9.189, 22.215], [3.482, 1.178, 19.666], [7.132, 3.946, 22.222], [8.792, 8.828, 19.21], [7.133, 7.754, 23.747], [3.632, 3.941, 22.218], [1.485, 10.632, 17.588], [7.286, 3.141, 17.519], [0.133, 2.501, 23.744], [8.88, 6.606, 23.322], [5.384, 2.828, 21.933], [7.4, 7.563, 15.184], [6.744, 6.531, 17.022], [5.383, 6.605, 23.323], [8.882, 2.829, 21.931], [0.13, 5.31, 23.69], [9.224, 10.357, 17.933], [10.131, 1.745, 17.946], [3.685, 3.93, 20.089], [1.882, 8.075, 21.929], [3.076, 4.866, 15.949], [7.131, 9.195, 22.219], [0.313, 9.078, 20.051], [0.387, 9.162, 15.622], [4.926, 3.978, 15.653], [1.371, 6.656, 19.872], [4.644, 1.02, 16.489], [3.51, 2.537, 17.389], [6.564, 0.974, 13.976], [8.948, 2.451, 16.329], [5.641, 4.514, 17.662], [1.047, 3.124, 17.537], [0.863, 1.238, 15.323], [2.65, 6.874, 12.735], [8.49, 0.6, 14.386], [4.378, 9.304, 14.083], [4.286, 5.758, 12.637], [6.968, 6.241, 12.821], [9.541, 2.786, 12.606], [8.689, 9.341, 15.851], [6.277, 2.413, 15.885], [2.167, 3.034, 15.789]]}, "run_times": ["melt and quench of 2 cells with the learned potential PET-MAD, 64 runs (164 atoms): 2,049 to 6,253 s each on 4 vCPUs (AMD EPYC, Intel Xeon).", "r²SCAN relaxation in VASP, 128 runs (164 atoms): 1,185 to 4,456 s each on 16 vCPUs (AMD EPYC, Intel Xeon).", "HSE06 single point in VASP, 4 runs (164 atoms): 1,251 to 1,996 s each on 16 vCPUs (AMD EPYC, Intel Xeon)."]}